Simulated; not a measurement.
{"formula": "AgInS2", "space_group": "I-42d", "property": "point defect", "of": {"defect": "S vacancy"}, "method": {"name": "r²SCAN supercell at one k-point, searched from several starting structures in PBEsol, corrected for its size, and set against HSE06's band edges, with the energies of the states that are stable or nearly so from a larger supercell of 96 atoms", "program": "VASP 6.6.1, with our DFT code for the band edges and the permittivity, and pydefect 0.10.1 for the correction", "known_error": "Seven anion vacancies' levels were 0.6 eV from measured ones on average; formation energies were 0.5 eV off for Schottky and Frenkel pairs, nearly all in halides, and a like calculation of neutral oxygen vacancies was 0.8 eV off; those tests had no larger supercell."}, "notes": ["Charges from +2 to 0 were calculated, in a supercell of 48 atoms whose images lie 10.9 Å apart. There, at one mean-value k-point, away from Γ, VASP relaxed seven defect structures with PBEsol, and then, with r²SCAN, the best at each charge that the defect held. A relaxation stops, often at its first step in the second functional, once it is predicted to gain under 4 meV more in the first or 8 meV in the second, and that gain is counted. One that runs out of steps may have up to 50 meV left. The size correction (after Kumagai and Oba) uses a static permittivity of 9.5 to 10.1 by axis.", "The remaining notes are on the crystal's structure and ground state.", "r²SCAN puts Cu's and Ag's filled d levels too high, so such a compound's gap is typically 0.6 to 1.1 eV too narrow, and can close."], "caution": "Some of these results are doubtful; see the notes after them.", "values": {"host_band_gap_eV": 1.47, "stable_charges": [2, 0], "further_charges_may_be_stable": true, "transition_levels": [{"charges": "+2/0", "above_valence_band_eV": 0.45, "below_conduction_band_eV": 1.01}], "formation_energy_with_fermi_level_at_valence_band_top_eV": {"+2": 0.58, "0": 1.48}, "formation_energy_with_fermi_level_in_mid_gap_eV": 1.48, "growth_for_these_energies": {"favours_the_defect": "most", "chemical_potentials_from_elements_at_0_K_eV": {"S": -0.69}, "in_equilibrium_with": ["elemental Ag", "solid AgIn₅S₈ from the Materials Project"]}, "opposite_growth": {"chemical_potentials_from_elements_at_0_K_eV": {"S": 0.0}, "in_equilibrium_with": ["elemental S"], "adds_to_formation_energy_eV": 0.69}}, "structure": {"cell": {"a": 5.897, "c": 11.328}, "sites": [["Ag", "4a", 0, 0, 0], ["In", "4b", 0, 0, 0.5], ["S", "8d", 0.2618, 0.25, 0.125]], "relaxed_in": "r²SCAN", "starting_structure": "a measured one from the Crystallography Open Database"}, "ground_state": {"method": "r²SCAN", "program": "our DFT code", "energy_above_hull_meV_per_atom": 0, "magnetic_order": "none"}, "notes_on_the_results": {"notes": ["Aligned by the mean electrostatic potential, HSE06's valence-band top lies 0.47 eV below r²SCAN's, and its conduction-band bottom 0.18 eV above r²SCAN's, whose gap is 0.81 eV with the supercell's settings. Unless it is said below, a deep level stays put while those edges move, so its depth changes by that edge's shift.", "With r²SCAN, VASP also relaxed the states that are stable or nearly so in a larger supercell, of 96 atoms whose images lie 13.7 Å apart, and corrected them likewise. That changed their energies by +0.06 eV at +2, +0.03 eV at +1, +0.05 eV at +1 with the electron trapped and +0.07 eV at 0. The results include those changes, while the structures, the relaxation that follows a capture and any other state's energy are the first cell's. Counting from the valence-band top, the first cell alone gave (+2/0) at 0.45 eV.", "The level (+2/0) takes more than one electron at once (negative U), and there the charge +1 lies 0.47 eV higher with its electron self-trapped (and its self-interaction taken out).", "At a charge of +2, its 2 nearest In (at first 2.48 Å away) move about 0.9 Å outwards, and its 2 nearest Ag (at first 2.56 Å away) move about 0.7 Å outwards. At a charge of 0, its 2 nearest In (at first 2.48 Å away) move about 0.45 Å inwards, and its 2 nearest Ag (at first 2.56 Å away) move about 0.65 Å outwards.", "The following capture's numbers are only for information, and aren't settled, since one of its two states is never stable. At a charge of +1 the defect can capture a hole from the valence-band top, which frees 0.93 eV. The atoms then move, by 11.2 amu^½ Å in mass-weighted distance, and give 0.76 eV to phonons, so the emission peaks at 0.17 eV. Of that relaxation, 0.11 eV is the correction for the cell's size, mostly for the ions' polarisation beyond it. The motion and its forces are only those within the cell. By the forces that set off that motion, the phonons' mean energy is 14 meV, and so the Huang–Rhys factor is 53. That makes the band 0.24 eV wide at half its height in the cold, and 0.47 eV at 300 K. The two states' parabolas cross 0.01 eV up, which is the classical barrier to capture without light. Any error in HSE06's gap passes into these energies. This capture is at the level (+2/+1), 0.93 eV above the valence-band top and 0.54 eV below the conduction-band bottom. That isn't among the levels above, since the state at a charge of +1 misses being stable by 0.47 eV where it comes nearest. In that state the electron traps itself. 33% of its orbital is on one In, with 30% in all on three S nearby. The In's 3 bonds to S, of 2.41 Å, lengthen by 0.13 Å. The In moves 0.98 Å out of the plane of those three.", "No run was made at a negative charge, since the search stops where PBEsol shows no level of the defect's own for more electrons, so such a state isn't ruled out.", "With the Fermi level at the valence-band top, the formation energy is 1.50 eV at a charge of +1. By these runs that charge is never stable.", "The level (+2/0) lies inside r²SCAN's own valence band, and would leave the gap if it moved with that edge to HSE06's."]}, "run_times": {"this_property": ["Our DFT code, r²SCAN single point (8 atoms, 75 k-points): 8 s on 4 vCPUs (Intel Xeon).", "Our DFT code, HSE06 single point with band energies (8 atoms, 75 k-points, bands at 2 k-points): 42 s on 16 vCPUs (AMD EPYC).", "Our DFT code, r²SCAN single point with band energies (8 atoms, 5×5×5 k-mesh, bands at 4 k-points): 10 s on 4 vCPUs (AMD EPYC).", "Our DFT code, r²SCAN DFPT Γ-point phonons, permittivity and Born charges with their ground state (8 atoms, 147 k-points, further k-points of its own for the field's response): 46 s on 16 vCPUs (Intel Xeon).", "pydefect, finite-size charge corrections, 12 runs: 2 to 3 s each on 4 vCPUs (AMD EPYC), summing to 27 s.", "Its runs, timed or not, include those on the perfect crystal, and any on an element, but not those behind its hull of competing phases."]}}